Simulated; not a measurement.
{"formula": "NbW3Fe8", "space_group": "P3m1", "property": "orbital make-up of the electronic states", "method": {"name": "r²SCAN, with Löwdin's projections of the states", "program": "our DFT code", "known_error": "In our tests on 61 crystals, our DFT code and VASP agreed within 0.05 eV on a centre and 1 point on a share nine times in ten, but another choice of orbitals often changes a share by 10 to 60% of itself, and typically moves a centre by 0.1 eV, or by 0.3 for an early metal's d and 0.7 for a metal's p."}, "notes": ["Our DFT code projects the states on free atoms' orbitals, made orthogonal by Löwdin's method, and our own script averages over energy, so counts and shares are approximate.", "A shell's centre is the mean energy of the middle 80% of its filled states, over all its element's atoms, and its marks are the means around their 10% and 90% points. Its count includes its share of the bonds, so a formally empty shell has one too.", "Energies are from the Fermi level, and states are counted down to −12 eV, or −17 for Nb 4d and W 5d. A shell may have gaps between its marks, so its centre is a mean and needn't be a level. Weight in a distant band can pull a mark far out, and the centre too.", "Densities of states are of both spins, and are converged to about 5%, except beside narrow peaks and in dips. Those at the Fermi level are averaged over about 0.1 eV, so beside a steep edge they take in its tail.", "The rest of the states lies in shells that aren't named, such as most elements' outer s, or in no orbital, as between the atoms. Most metals' empty p shells aren't projected on, so their neighbours' counts and shares take in part of that weight.", "These states are calculated without spin–orbit coupling, which would split W 5d.", "The remaining notes are on the crystal's structure and ground state.", "r²SCAN puts the magnetic metals Cr, Fe and Co too low in energy beside many of their compounds, so one that has been made can seem unstable, most of all where that element is among its competing phases.", "r²SCAN can give a metal moments that are too large, or that the real one lacks, and can choose the wrong order."], "structure": {"cell": {"a": 4.811, "c": 7.861}, "sites": [["Nb", "1a", 0, 0, 0], ["W", "1a", 0, 0, 0.385], ["W", "1b", "1/3", "2/3", 0.4986], ["W", "1b", "1/3", "2/3", 0.8727], ["Fe", "1c", "2/3", "1/3", 0.4385], ["Fe", "1c", "2/3", "1/3", 0.9378], ["Fe", "3d", 0.497, 0.503, 0.1904], ["Fe", "3d", 0.8359, 0.1641, 0.6872]], "relaxed_in": "r²SCAN", "starting_structure": "a calculated one from the Alexandria database"}, "values": {"filled_shells": {"Nb 4d": {"electrons_per_atom": 4.4, "centre_eV": -2.41, "lower_mark_eV": -4.9, "upper_mark_eV": -0.5}, "W 5d": {"electrons_per_atom": 5.1, "centre_eV": -2.49, "lower_mark_eV": -4.9, "upper_mark_eV": -0.6}, "Fe 3d": {"electrons_per_atom": 6.7, "centre_eV": -2.76, "lower_mark_eV": -4.8, "upper_mark_eV": -1.0}}, "states_at_the_fermi_level_per_eV_per_atom": 0.56, "mean_states_per_eV_per_atom_in_ranges_from_the_fermi_level": {"−1.5 to 0 eV": 1.09, "−0.3 to 0 eV": 0.65, "0 to 0.3 eV": 0.69, "0 to 1.5 eV": 0.77}, "shares_at_the_fermi_level_percent": {"Fe 3d": 54, "W 5d": 26, "Nb 4d": 10, "the rest": 10}, "states_at_the_fermi_level_per_eV_per_atom_of_its_element": {"Nb 4d": 0.68, "W 5d": 0.59, "Fe 3d": 0.46}}, "ground_state": {"method": "r²SCAN", "program": "our DFT code", "energy_above_hull_meV_per_atom": 113, "magnetic_order": "ferromagnetic"}, "notes_on_the_results": {"notes": ["Within 1.5 eV of the Fermi level the density of states, per eV and atom and averaged over about 0.1 eV, is highest (1.80) at the lower end of that range. Within 1.5 eV of the Fermi level it is lowest (0.43) at +1.35 eV."]}, "run_times": {"this_property": ["Our DFT code, r²SCAN single point with density of states (12 atoms, 405 k-points, 2,304-point k-mesh for the density of states, spin-polarised): 1.9 min on 16 vCPUs (AMD EPYC)."]}}